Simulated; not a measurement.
{"formula": "TiNbGaC", "space_group": "P6_3/mmc", "property": "random alloy", "of": {"alloy": "(Ti1-xNbx)2GaC", "x": 0.5}, "method": {"name": "r²SCAN on a special quasirandom cell of 64 atoms, at 0 K and without the entropy of mixing", "program": "The DFT code, and icet 4.0 for the arrangement", "known_error": "We have no test on such alloys, and in our tests on eight alloys of two metals, the mixing energy missed the measured or fitted one by 17 meV per atom on average, and by 48 in Cu–Au."}, "notes": ["Neither end member was found to have moments, and the cell was calculated without spin.", "The distances are means over each shared site's 3 nearest atoms."], "values": {"mixing_energy_meV_per_atom": -22.3, "interaction_parameter_eV_per_shared_site": -0.178, "formation_energy_eV_per_atom": -0.751, "density_g_per_cm3": 6.6, "volume_Å3_per_atom": 13.99, "volume_above_vegards_law_percent": -0.3, "mean_nearest_neighbour_distances_Å": {"Ti–C": 2.13, "Nb–C": 2.17}}, "structure": {"cell": {"a": 3.098, "c": 13.462}, "sites": [[{"Ti": 0.5, "Nb": 0.5}, "4f", "1/3", "2/3", 0.5884], ["Ga", "2c", "1/3", "2/3", 0.25], ["C", "2a", 0, 0, 0]], "relaxed_in": "r²SCAN", "starting_structure": "one between the relaxed Ti2GaC and Nb2GaC, both begun in the structure of Ti2GaC, which is a calculated one from the Materials Project"}, "ground_state": {"method": "r²SCAN", "program": "dft", "energy_above_hull_meV_per_atom": 10}, "notes_on_the_results": {"notes": ["Among measured and predicted phases the hull is of TiNbGaC (P-6m2), and lies 32 meV per atom below the end members in this structure, from which the mixing energy is taken.", "The mixing energy takes the end members on the cell's own k-points, and would be −22.7 meV per atom with them on their usual meshes. In our tests on small cells of metals, the k-points left errors of up to 4 meV per atom in the mixing energy.", "The structure is the supercell's average, in Ti2GaC's symmetry, and the atoms lie up to 0.09 Å from its sites. A learned potential took the relaxation's first steps, and DFT finished it.", "The formation energy is relative to bcc Nb, ω-Ti (lower in r²SCAN than its usual form), α-Ga and graphite.", "The crystal lies 10 meV per atom above another structure of this formula, one from OQMD in space group P-6m2. That structure has a formation energy of −0.760 eV per atom and 13.9 Å³ per atom, and is listed with 8 atoms in its primitive cell. On its own mesh of k-points, that structure's gap is zero in r²SCAN."]}, "run_times": {"this_property": ["r²SCAN single point, 12 runs (8 atoms): from 4 s (363 k-points, light settings) to 37 s (960 k-points) on 4 vCPUs, summing to 2.5 min.", "r²SCAN single point (64 atoms, 120 k-points): 4.2 min on 16 vCPUs (AMD EPYC).", "r²SCAN relaxation, 2 runs (8 atoms, 432 k-points): 10 s (5 steps) and 17 s (6 steps) on 4 vCPUs.", "r²SCAN relaxation (64 atoms, 60 k-points, 4 steps): 3.3 min on 16 vCPUs (AMD EPYC).", "r²SCAN single point with band energies, 2 runs (8 atoms, bands at 164 k-points): 12 s (441 k-points) and 13 s (507 k-points) on 4 vCPUs.", "The learned potential PET-MAD, first guess at the structure, which DFT may not use (8 atoms): 10 s on 4 vCPUs (Intel Xeon).", "The learned potential PET-MAD, relaxations of the shaken end members, with the choice of their supercell (64 atoms): 21 s on 4 vCPUs (Intel Xeon).", "icet and the learned potential PET-MAD, search for a special quasirandom structure, and its relaxation to start DFT from (64 atoms): 62 s on 4 vCPUs (AMD EPYC).", "Together these used 2.3 vCPU-hours.", "Its runs, timed or not, include those on its pure end members."]}}